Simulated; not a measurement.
{"formula": "MgNb2Ru5B2", "space_group": "P4/mbm", "property": "electric field gradients and quadrupole couplings", "method": {"name": "r²SCAN", "program": "dft", "known_error": "In our tests on 74 crystals, 83 quadrupole couplings of various elements lay typically 10% from the measured ones, and within 25% four times in five, though small ones can be far off."}, "notes": ["The gradients are for atoms at rest. Vzz is the tensor's principal value of largest size. A coupling is the size of eQVzz/h, for the isotope's tabulated quadrupole moment Q (Stone, IAEA, INDC(NDS)-0833, 2021). A site's number counts its element's sites in the structure's order."], "caution": "Some of these results are doubtful; see the notes after them.", "values": {"sites": {"Mg": {"Vzz_1e21_V_per_m2": -0.37, "asymmetry": 0.0, "isotope": "25Mg", "quadrupole_coupling_size_MHz": 1.8, "highest_NQR_line_MHz": 0.541}, "Nb": {"Vzz_1e21_V_per_m2": -1.62, "asymmetry": 0.35, "isotope": "93Nb", "quadrupole_coupling_size_MHz": 12.5, "highest_NQR_line_MHz": 2.06}, "Ru1": {"Vzz_1e21_V_per_m2": -6.34, "asymmetry": 0.41, "isotope": "101Ru", "quadrupole_coupling_size_MHz": 70.5, "highest_NQR_line_MHz": 20.5}, "Ru2": {"Vzz_1e21_V_per_m2": -1.74, "asymmetry": 0.69, "isotope": "101Ru", "quadrupole_coupling_size_MHz": 19.4, "highest_NQR_line_MHz": 5.39}, "B": {"Vzz_1e21_V_per_m2": 0.28, "asymmetry": 0.04, "Vzz_axis": "at right angles to c", "isotope": "11B", "quadrupole_coupling_size_MHz": 0.274, "highest_NQR_line_MHz": 0.137}}}, "structure": {"cell": {"a": 9.265, "c": 3.026}, "sites": [["Mg", "2a", 0, 0, 0], ["Nb", "4g", 0.1765, 0.6765, 0], ["Ru", "2c", 0, 0.5, 0.5], ["Ru", "8j", 0.0716, 0.2181, 0.5], ["B", "4g", 0.3745, 0.8745, 0]], "relaxed_in": "r²SCAN", "starting_structure": "a calculated one from the Alexandria database"}, "ground_state": {"method": "r²SCAN", "program": "dft", "energy_above_hull_meV_per_atom": 20, "magnetic_order": "none"}, "notes_on_the_results": {"notes": ["Among the atoms of B, Vzz lies along 2 different directions.", "By Löwdin's projections, B's p orbital along the axis of Vzz holds 0.88 electrons, and the two across it 0.87 each on average. These counts move charge from anions to cations, so they compare only between sites with like neighbours, and to about 0.03 electron. In our tests an imbalance of under 0.2 electron followed the gradient poorly.", "At Mg, Nb, Ru1 and Ru2, a coarser mesh of k-points may change the gradient by up to a quarter, or by 0.04 × 10²¹ V/m² where it is small."]}, "run_times": {"this_property": ["r²SCAN single point with electric field gradients, 2 runs (20 atoms): 14 s (352 k-points) and 22 s (700 k-points) on 16 vCPUs (Intel Xeon).", "r²SCAN single point (20 atoms, 352 k-points): 27 s on 16 vCPUs (Intel Xeon).", "Together these used 17 vCPU-minutes."]}}